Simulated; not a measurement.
{"series": "exchange with a surface group, as the crystal changes (reaction: AsH₂C(CH₃)₃(g) + CH₃* → AsHC(CH₃)₃* + CH₄(g); face: (001)-β2(2×4); cover of the other sites: none; site: a threefold atom at the trench's edge and the dimer atom that it bears; other atom's group: H)", "what_changes": "the crystal", "about": "These values are gathered from the members' own records, and the series may have further members that aren't given here. A pair of members is compared in the methods that have both. The methods disagree on it if two put it in opposite orders, each by more than any stated margin, and it's otherwise too close to tell if one is within that margin. Signs are counted likewise. A percentage is null where the mean size is within the margin. Agreement between methods doesn't show that they're right.", "quantities": [{"quantity": "the barrier from the lowest earlier minimum on the surface to the saddle, in eV", "methods_and_checks": ["Plane-wave PAW DFT on slabs in the DFT code, with no zero-point terms. A learned potential proposed the structures, r²SCAN+rVV10 converged them, and any other method is a single point on those. This sort of step hasn't been checked against measurements. Where 17 of our saddles' energies from the gas were set against experiments, mostly for small molecules on silicon and metals, r²SCAN+rVV10 was off by 0.38 eV on average (70% of their mean size), and too low in 16. On the same structures the error was 0.30 eV (55%) in rev-vdW-DF2, 0.28 eV (51%) in RPBE. RPBE has no dispersion term, so can put a state that dispersion binds, as it does a large adsorbed molecule, far too high. The methods' agreement is therefore also counted without it."], "members": [{"member": "GaAs, at a surface Ga atom at the trench's edge", "r²SCAN+rVV10": 1.53, "HSE06-D3(BJ)": 1.6, "rev-vdW-DF2": 1.44, "RPBE": 1.4, "ωB97M-V": 1.84}, {"member": "InAs, at a surface In atom at the trench's edge", "r²SCAN+rVV10": 1.31, "HSE06-D3(BJ)": 1.41, "rev-vdW-DF2": 1.24, "RPBE": 1.22}], "agreement": {"margin": 0.03, "all methods but RPBE": {"on_each_member's_sign": {"agree": 2, "disagree": 0}, "on_each_pair's_order": {"agree": 1, "disagree": 0}}, "all methods": {"on_each_member's_sign": {"agree": 2, "disagree": 0}, "on_each_pair's_order": {"agree": 1, "disagree": 0}}, "HSE06-D3(BJ) against r²SCAN+rVV10": {"on_each_member's_sign": {"agree": 2, "disagree": 0}, "on_each_pair's_order": {"agree": 1, "disagree": 0}, "mean_difference": 0.085, "mean_absolute_difference_as_percent_of_the_mean_size": 6.0, "mean_absolute_difference_in_changes_between_members_as_percent_of_their_mean_size": 13.6}, "rev-vdW-DF2 against r²SCAN+rVV10": {"on_each_member's_sign": {"agree": 2, "disagree": 0}, "on_each_pair's_order": {"agree": 1, "disagree": 0}, "mean_difference": -0.08, "mean_absolute_difference_as_percent_of_the_mean_size": 5.6, "mean_absolute_difference_in_changes_between_members_as_percent_of_their_mean_size": 9.1}, "RPBE against r²SCAN+rVV10": {"on_each_member's_sign": {"agree": 2, "disagree": 0}, "on_each_pair's_order": {"agree": 1, "disagree": 0}, "mean_difference": -0.11, "mean_absolute_difference_as_percent_of_the_mean_size": 7.7, "mean_absolute_difference_in_changes_between_members_as_percent_of_their_mean_size": 18.2}}}, {"quantity": "the largest rise on the whole way from the reactants to the products, any desorption included, in eV", "methods_and_checks": ["Plane-wave PAW DFT on slabs in the DFT code, with no zero-point terms. A learned potential proposed the structures, r²SCAN+rVV10 converged them, and any other method is a single point on those. This sort of step hasn't been checked against measurements. Where 17 of our saddles' energies from the gas were set against experiments, mostly for small molecules on silicon and metals, r²SCAN+rVV10 was off by 0.38 eV on average (70% of their mean size), and too low in 16. On the same structures the error was 0.30 eV (55%) in rev-vdW-DF2, 0.28 eV (51%) in RPBE. RPBE has no dispersion term, so can put a state that dispersion binds, as it does a large adsorbed molecule, far too high. The methods' agreement is therefore also counted without it."], "members": [{"member": "GaAs, at a surface Ga atom at the trench's edge", "r²SCAN+rVV10": 1.53, "HSE06-D3(BJ)": 1.6, "rev-vdW-DF2": 1.44, "RPBE": 1.4, "ωB97M-V": 1.84}, {"member": "InAs, at a surface In atom at the trench's edge", "r²SCAN+rVV10": 1.31, "HSE06-D3(BJ)": 1.41, "rev-vdW-DF2": 1.24, "RPBE": 1.22}], "agreement": {"margin": 0.03, "all methods but RPBE": {"on_each_member's_sign": {"agree": 2, "disagree": 0}, "on_each_pair's_order": {"agree": 1, "disagree": 0}}, "all methods": {"on_each_member's_sign": {"agree": 2, "disagree": 0}, "on_each_pair's_order": {"agree": 1, "disagree": 0}}, "HSE06-D3(BJ) against r²SCAN+rVV10": {"on_each_member's_sign": {"agree": 2, "disagree": 0}, "on_each_pair's_order": {"agree": 1, "disagree": 0}, "mean_difference": 0.085, "mean_absolute_difference_as_percent_of_the_mean_size": 6.0, "mean_absolute_difference_in_changes_between_members_as_percent_of_their_mean_size": 13.6}, "rev-vdW-DF2 against r²SCAN+rVV10": {"on_each_member's_sign": {"agree": 2, "disagree": 0}, "on_each_pair's_order": {"agree": 1, "disagree": 0}, "mean_difference": -0.08, "mean_absolute_difference_as_percent_of_the_mean_size": 5.6, "mean_absolute_difference_in_changes_between_members_as_percent_of_their_mean_size": 9.1}, "RPBE against r²SCAN+rVV10": {"on_each_member's_sign": {"agree": 2, "disagree": 0}, "on_each_pair's_order": {"agree": 1, "disagree": 0}, "mean_difference": -0.11, "mean_absolute_difference_as_percent_of_the_mean_size": 7.7, "mean_absolute_difference_in_changes_between_members_as_percent_of_their_mean_size": 18.2}}}, {"quantity": "the saddle's energy from the gas, in eV", "methods_and_checks": ["Plane-wave PAW DFT on slabs in the DFT code, with no zero-point terms. A learned potential proposed the structures, r²SCAN+rVV10 converged them, and any other method is a single point on those. This sort of step hasn't been checked against measurements. Where 17 of our saddles' energies from the gas were set against experiments, mostly for small molecules on silicon and metals, r²SCAN+rVV10 was off by 0.38 eV on average (70% of their mean size), and too low in 16. On the same structures the error was 0.30 eV (55%) in rev-vdW-DF2, 0.28 eV (51%) in RPBE. RPBE has no dispersion term, so can put a state that dispersion binds, as it does a large adsorbed molecule, far too high. The methods' agreement is therefore also counted without it."], "members": [{"member": "GaAs, at a surface Ga atom at the trench's edge", "r²SCAN+rVV10": 0.46, "HSE06-D3(BJ)": 0.26, "rev-vdW-DF2": 0.59, "RPBE": 1.42, "ωB97M-V": 0.73}, {"member": "InAs, at a surface In atom at the trench's edge", "r²SCAN+rVV10": 0.34, "HSE06-D3(BJ)": 0.18, "rev-vdW-DF2": 0.47, "RPBE": 1.23}], "agreement": {"margin": 0.03, "all methods but RPBE": {"on_each_member's_sign": {"agree": 2, "disagree": 0}, "on_each_pair's_order": {"agree": 1, "disagree": 0}}, "all methods": {"on_each_member's_sign": {"agree": 2, "disagree": 0}, "on_each_pair's_order": {"agree": 1, "disagree": 0}}, "HSE06-D3(BJ) against r²SCAN+rVV10": {"on_each_member's_sign": {"agree": 2, "disagree": 0}, "on_each_pair's_order": {"agree": 1, "disagree": 0}, "mean_difference": -0.18, "mean_absolute_difference_as_percent_of_the_mean_size": 45.0, "mean_absolute_difference_in_changes_between_members_as_percent_of_their_mean_size": 33.3}, "rev-vdW-DF2 against r²SCAN+rVV10": {"on_each_member's_sign": {"agree": 2, "disagree": 0}, "on_each_pair's_order": {"agree": 1, "disagree": 0}, "mean_difference": 0.13, "mean_absolute_difference_as_percent_of_the_mean_size": 32.5, "mean_absolute_difference_in_changes_between_members_as_percent_of_their_mean_size": 0.0}, "RPBE against r²SCAN+rVV10": {"on_each_member's_sign": {"agree": 2, "disagree": 0}, "on_each_pair's_order": {"agree": 1, "disagree": 0}, "mean_difference": 0.925, "mean_absolute_difference_as_percent_of_the_mean_size": 231.2, "mean_absolute_difference_in_changes_between_members_as_percent_of_their_mean_size": 58.3}}}, {"quantity": "the adsorption energy, in eV", "methods_and_checks": ["Plane-wave PAW DFT on slabs in the DFT code, with no zero-point terms. A learned potential proposed the structures, r²SCAN+rVV10 converged them, and any other method is a single point on those. This sort of step hasn't been checked against measurements. Where 17 of our saddles' energies from the gas were set against experiments, mostly for small molecules on silicon and metals, r²SCAN+rVV10 was off by 0.38 eV on average (70% of their mean size), and too low in 16. On the same structures the error was 0.30 eV (55%) in rev-vdW-DF2, 0.28 eV (51%) in RPBE. RPBE has no dispersion term, so can put a state that dispersion binds, as it does a large adsorbed molecule, far too high. The methods' agreement is therefore also counted without it."], "members": [{"member": "GaAs, at a surface Ga atom at the trench's edge", "r²SCAN+rVV10": -1.07, "HSE06-D3(BJ)": -1.34, "rev-vdW-DF2": -0.85, "RPBE": 0.02, "ωB97M-V": -1.11}, {"member": "InAs, at a surface In atom at the trench's edge", "r²SCAN+rVV10": -0.97, "HSE06-D3(BJ)": -1.23, "rev-vdW-DF2": -0.77, "RPBE": 0.01}], "agreement": {"margin": 0.03, "all methods but RPBE": {"on_each_member's_sign": {"agree": 2, "disagree": 0}, "on_each_pair's_order": {"agree": 1, "disagree": 0}}, "all methods": {"on_each_member's_sign": {"agree": 0, "disagree": 0, "too_close_to_tell": 2}, "on_each_pair's_order": {"agree": 0, "disagree": 0, "too_close_to_tell": 1}}, "HSE06-D3(BJ) against r²SCAN+rVV10": {"on_each_member's_sign": {"agree": 2, "disagree": 0}, "on_each_pair's_order": {"agree": 1, "disagree": 0}, "mean_difference": -0.265, "mean_absolute_difference_as_percent_of_the_mean_size": 26.0, "mean_absolute_difference_in_changes_between_members_as_percent_of_their_mean_size": 10.0}, "rev-vdW-DF2 against r²SCAN+rVV10": {"on_each_member's_sign": {"agree": 2, "disagree": 0}, "on_each_pair's_order": {"agree": 1, "disagree": 0}, "mean_difference": 0.21, "mean_absolute_difference_as_percent_of_the_mean_size": 20.6, "mean_absolute_difference_in_changes_between_members_as_percent_of_their_mean_size": 20.0}, "RPBE against r²SCAN+rVV10": {"on_each_member's_sign": {"agree": 0, "disagree": 0, "too_close_to_tell": 2}, "on_each_pair's_order": {"agree": 0, "disagree": 0, "too_close_to_tell": 1}, "mean_difference": 1.04, "mean_absolute_difference_as_percent_of_the_mean_size": 101.5, "mean_absolute_difference_in_changes_between_members_as_percent_of_their_mean_size": 110.0}}}, {"quantity": "the reaction energy, in eV", "methods_and_checks": ["Plane-wave PAW DFT on slabs in the DFT code, with no zero-point terms. A learned potential proposed the structures, r²SCAN+rVV10 converged them, and any other method is a single point on those. This sort of step hasn't been checked against measurements. Where 17 of our saddles' energies from the gas were set against experiments, mostly for small molecules on silicon and metals, r²SCAN+rVV10 was off by 0.38 eV on average (70% of their mean size), and too low in 16. On the same structures the error was 0.30 eV (55%) in rev-vdW-DF2, 0.28 eV (51%) in RPBE. RPBE has no dispersion term, so can put a state that dispersion binds, as it does a large adsorbed molecule, far too high. The methods' agreement is therefore also counted without it."], "members": [{"member": "GaAs, at a surface Ga atom at the trench's edge", "r²SCAN+rVV10": -1.09, "HSE06-D3(BJ)": -1.28, "rev-vdW-DF2": -1.07, "RPBE": -0.59, "ωB97M-V": -1.09}, {"member": "InAs, at a surface In atom at the trench's edge", "r²SCAN+rVV10": -1.33, "HSE06-D3(BJ)": -1.51, "rev-vdW-DF2": -1.28, "RPBE": -0.77}], "agreement": {"margin": 0.03, "all methods but RPBE": {"on_each_member's_sign": {"agree": 2, "disagree": 0}, "on_each_pair's_order": {"agree": 1, "disagree": 0}}, "all methods": {"on_each_member's_sign": {"agree": 2, "disagree": 0}, "on_each_pair's_order": {"agree": 1, "disagree": 0}}, "HSE06-D3(BJ) against r²SCAN+rVV10": {"on_each_member's_sign": {"agree": 2, "disagree": 0}, "on_each_pair's_order": {"agree": 1, "disagree": 0}, "mean_difference": -0.185, "mean_absolute_difference_as_percent_of_the_mean_size": 15.3, "mean_absolute_difference_in_changes_between_members_as_percent_of_their_mean_size": 4.2}, "rev-vdW-DF2 against r²SCAN+rVV10": {"on_each_member's_sign": {"agree": 2, "disagree": 0}, "on_each_pair's_order": {"agree": 1, "disagree": 0}, "mean_difference": 0.035, "mean_absolute_difference_as_percent_of_the_mean_size": 2.9, "mean_absolute_difference_in_changes_between_members_as_percent_of_their_mean_size": 12.5}, "RPBE against r²SCAN+rVV10": {"on_each_member's_sign": {"agree": 2, "disagree": 0}, "on_each_pair's_order": {"agree": 1, "disagree": 0}, "mean_difference": 0.53, "mean_absolute_difference_as_percent_of_the_mean_size": 43.8, "mean_absolute_difference_in_changes_between_members_as_percent_of_their_mean_size": 25.0}}}]}